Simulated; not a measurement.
{"formula": "AgPtSbO6", "space_group": "P-31c", "property": "orbital make-up of the electronic states", "method": {"name": "r²SCAN, with Löwdin's projections of the states", "program": "our DFT code", "known_error": "In our tests on 61 crystals, our DFT code and VASP agreed within 0.05 eV on a centre and 1 point on a share nine times in ten, but another choice of orbitals often changes a share by 10 to 60% of itself, and typically moves a centre by 0.1 eV, or by 0.3 for an early metal's d and 0.7 for a metal's p."}, "notes": ["Our DFT code projects the states on free atoms' orbitals, made orthogonal by Löwdin's method, and our own script averages over energy, so counts and shares are approximate.", "A shell's centre is the mean energy of the middle 80% of its filled states, over all its element's atoms, and its marks are the means around their 10% and 90% points. Its count includes its share of the bonds, so a formally empty shell has one too.", "What a shell has below the lowest energy that is counted, as in the 2s bands of N, O and F, is left out, so its count can be short.", "Energies are from the Fermi level, and states are counted down to −12 eV, or −17 for Sb 5s. A shell may have gaps between its marks, so its centre is a mean and needn't be a level. Weight in a distant band can pull a mark far out, and the centre too.", "Densities of states are of both spins, and are converged to about 5%, except beside narrow peaks and in dips. Those at the Fermi level are averaged over about 0.1 eV, so beside a steep edge they take in its tail.", "The rest of the states lies in shells that aren't named, such as most elements' outer s, or in no orbital, as between the atoms. Most metals' empty p shells aren't projected on, so their neighbours' counts and shares take in part of that weight.", "These states are calculated without spin–orbit coupling, which would split Pt 5d and Sb 5p.", "The remaining notes are on the crystal's structure and ground state.", "Without a U, r²SCAN can turn an insulating oxide or halide with moments into a metal.", "r²SCAN can give a metal moments that are too large, or that the real one lacks, and can choose the wrong order."], "structure": {"cell": {"a": 5.234, "c": 9.184}, "sites": [["Ag", "2b", 0, 0, 0], ["Pt", "2c", "1/3", "2/3", 0.25], ["Sb", "2d", "2/3", "1/3", 0.25], ["O", "12i", 0.003, 0.365, 0.1325]], "relaxed_in": "r²SCAN", "starting_structure": "a calculated one from the Alexandria database"}, "values": {"filled_shells": {"Ag 4d": {"electrons_per_atom": 9.3, "centre_eV": -3.24, "lower_mark_eV": -5.2, "upper_mark_eV": -1.2}, "Pt 5d": {"electrons_per_atom": 7.4, "centre_eV": -4.37, "lower_mark_eV": -7.0, "upper_mark_eV": -0.6}, "Sb 5s": {"electrons_per_atom": 0.7, "centre_eV": -8.32, "lower_mark_eV": -9.0, "upper_mark_eV": -3.6}, "Sb 5p": {"electrons_per_atom": 1.0, "centre_eV": -5.36, "lower_mark_eV": -7.1, "upper_mark_eV": -2.2}, "O 2p": {"electrons_per_atom": 4.9, "centre_eV": -3.51, "lower_mark_eV": -6.8, "upper_mark_eV": -0.8}}, "states_at_the_fermi_level_per_eV_per_atom": 0.3, "mean_states_per_eV_per_atom_in_ranges_from_the_fermi_level": {"−1.5 to 0 eV": 0.66, "−0.3 to 0 eV": 0.48, "0 to 0.3 eV": 0.56, "0 to 1.5 eV": 0.15}, "shares_at_the_fermi_level_percent": {"O 2p": 56, "Ag 4d": 24, "Pt 5d": 16, "Sb 5p": 1, "the rest": 4}, "states_at_the_fermi_level_per_eV_per_atom_of_its_element": {"Ag 4d": 0.64, "Pt 5d": 0.42, "Sb 5s": 0.006, "Sb 5p": 0.023, "O 2p": 0.25}}, "ground_state": {"method": "r²SCAN", "program": "our DFT code", "energy_above_hull_meV_per_atom": 93, "magnetic_order": "antiferromagnetic"}, "notes_on_the_results": {"notes": ["Within 1.5 eV of the Fermi level the density of states, per eV and atom and averaged over about 0.1 eV, is highest (0.94) at −1.00 eV. It stays above half of that from −1.48 to −0.12 eV. Within 1.5 eV of the Fermi level it is lowest (0.000) at the upper end of that range."]}, "run_times": {"this_property": ["Our DFT code, r²SCAN single point with density of states (18 atoms, 256 k-points, 1,575-point k-mesh for the density of states, spin-polarised): 59 s on 16 vCPUs (AMD EPYC)."]}}